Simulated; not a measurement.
{"material": "amorphous Si₈₃N₁₀H₇ at 2.191 g/cm³", "nominal_atomic_percent": {"H": 7.0, "N": 10.0, "Si": 83.0}, "how_its_cells_were_made": "Learned potentials (NEPs) cooled 6 melts of about 106 atoms (starting temperature 2700 to 3400 K) at 6.9 to 470 K/ps, at the stated density. Of several coolings of each, the amorphous one of lowest energy was annealed by the learned potential PET-MAD. The amorphous ones were 4 from NEP89 and 2 from the NEP fitted to PBEsol. VASP, in r²SCAN+rVV10 without spin, then relaxed each glass's atoms at 0 K. Springs hindered gas molecules from forming while it was hot. The density is an input. So fast a quench leaves far more dangling bonds than a real film has, and the composition may really crystallise or unmix.", "cell": "Number 3 of 6. One cell's values scatter about the glass's.", "atoms_in_the_cell": {"H": 7, "N": 11, "Si": 88}, "structure": {"method": "A learned potential's quench, last relaxed in r²SCAN+rVV10 by our DFT code.", "cubic_cell_side_angstrom": 12.589, "positions_angstrom": {"H": [[11.39, 5.96, 5.29], [8.71, 2.64, 12.16], [8.22, 12.26, 12.56], [4.84, 7.13, 12.58], [12.57, 8.89, 2.17], [0.65, 1.16, 9.0], [10.39, 1.08, 9.71]], "N": [[2.36, 6.15, 3.29], [4.32, 7.93, 7.29], [4.82, 7.58, 2.43], [12.17, 8.44, 4.82], [1.71, 10.19, 10.84], [4.27, 9.36, 11.07], [1.44, 8.35, 7.07], [1.87, 4.37, 8.2], [11.51, 1.62, 6.36], [2.3, 8.0, 9.37], [3.13, 10.38, 8.21]], "Si": [[0.32, 12.35, 8.53], [3.99, 1.58, 4.4], [9.23, 9.64, 3.96], [2.91, 8.7, 7.91], [6.29, 1.49, 7.08], [1.43, 4.13, 6.48], [5.96, 0.97, 2.57], [11.35, 10.01, 4.78], [9.93, 0.77, 6.36], [9.29, 11.57, 0.77], [5.38, 1.29, 0.33], [2.02, 1.42, 11.58], [9.57, 9.24, 8.3], [3.38, 3.86, 8.98], [11.04, 12.34, 9.96], [10.61, 4.33, 1.59], [5.74, 10.17, 4.44], [11.56, 6.92, 4.16], [0.74, 5.82, 2.72], [2.15, 10.56, 3.85], [6.11, 11.22, 2.36], [4.03, 1.65, 8.09], [3.91, 11.67, 4.94], [9.31, 9.56, 12.14], [0.38, 0.58, 6.32], [10.9, 7.82, 12.36], [0.93, 3.57, 2.0], [1.46, 5.35, 11.54], [2.42, 1.92, 6.19], [0.74, 5.26, 9.24], [9.26, 0.78, 4.06], [5.79, 4.99, 6.68], [0.74, 7.56, 8.54], [11.46, 0.89, 3.16], [7.68, 8.07, 7.4], [4.41, 6.8, 5.91], [1.25, 8.33, 5.35], [7.48, 6.29, 4.1], [4.58, 10.24, 0.1], [10.47, 6.52, 10.46], [4.11, 11.45, 7.24], [9.36, 7.34, 3.21], [2.26, 6.2, 5.07], [11.03, 7.45, 8.35], [9.41, 2.44, 0.89], [2.72, 11.12, 1.4], [8.37, 11.48, 2.9], [5.42, 8.2, 0.88], [5.81, 9.1, 10.3], [5.54, 7.79, 4.03], [5.27, 3.51, 12.15], [11.71, 3.28, 3.53], [12.31, 4.11, 12.54], [7.3, 8.3, 12.04], [5.66, 3.03, 5.31], [3.08, 2.65, 2.46], [7.51, 10.06, 6.05], [12.5, 0.17, 11.82], [9.58, 6.4, 1.06], [8.5, 2.16, 7.64], [3.58, 6.39, 2.03], [5.61, 7.61, 8.49], [6.43, 11.69, 7.52], [8.31, 6.25, 11.58], [7.94, 2.23, 2.73], [9.49, 4.26, 7.05], [9.13, 3.61, 9.39], [0.25, 8.66, 0.71], [7.95, 5.92, 6.34], [2.14, 7.26, 0.19], [9.26, 10.7, 10.09], [1.0, 10.71, 12.37], [11.63, 3.38, 6.04], [10.95, 0.64, 0.91], [3.0, 3.59, 11.26], [3.56, 0.35, 10.11], [6.92, 11.2, 9.79], [7.02, 4.49, 10.56], [4.76, 4.27, 1.8], [0.2, 11.85, 4.34], [6.65, 4.11, 3.38], [2.69, 8.72, 10.89], [5.39, 5.26, 8.96], [2.17, 11.2, 9.47], [5.44, 12.15, 11.39], [11.31, 4.26, 10.3], [9.93, 10.83, 6.53], [3.15, 0.85, 0.95]]}}, "density": {"method": "It's an input.", "g_per_cm3": 2.19}, "pressure": {"method": "The static pressure at that density, in r²SCAN+rVV10 by our DFT code.", "known_error": "It was within 1.5 GPa of VASP's in 19 films. It depends on the quench, and isn't a prediction of a deposited film's stress.", "gpa": -3.5}, "thermal_conductivity": {"method": "Calculated by the harmonic theory of Allen and Feldman, in r²SCAN+rVV10 without spin, by our plane-wave PAW DFT code. That relaxed the cell's atoms again at its volume, to 0.003 eV/Å, and found its force constants by perturbation theory, at 500 eV and the k-point (¼, ¼, ¼). They were interpolated to 4×4×4 wavevectors. The long-ranged forces of the Born charges are left out in this cell, where the filled and empty levels at that k-point, which may be a defect's, lie within 0.5 eV, and the levels there are smeared by 0.05 eV. A mode's diffusivity sums its couplings to the others by the heat flux, and we gave that sum's delta function a Gaussian's standard deviation of 1.1 meV, which is four spacings of the lower half of the modes. The modes have Bose–Einstein statistics, and the structure is frozen at every temperature. Anharmonicity, the long free paths of sound waves, any electrons' heat and a film's interfaces are left out.", "known_error": "It failed its check, and can read far too low. For 17 films of silicon nitride, silicon and carbon at room temperature, it gave a median 0.7 of the measured value, and 0.4 to 1.0 for eight in ten. It told them apart no better than one constant does. Hydrogenated silicon came out at a third of the measured value, and a bulk diamond-like carbon at under a tenth. Three carbon films read 0.8 to 1.5 at room temperature, and 0.4 to 0.9 at 100 K.", "cautions": ["Some of these results are doubtful; see the notes after them."], "at_300_k_w_per_m_k": 0.648, "along_x_y_and_z_at_300_k_w_per_m_k": [0.672, 0.629, 0.643], "by_temperature_w_per_m_k": {"100 K": 0.392, "150 K": 0.515, "200 K": 0.583, "250 K": 0.623, "300 K": 0.648, "400 K": 0.675, "500 K": 0.689, "600 K": 0.697}, "notes_on_the_results": {"cautions": ["In this cell, halving or doubling the Gaussian changes the value at 100 K by 12%."]}}, "run_times": ["r²SCAN+rVV10 relaxation, perturbation theory and Allen–Feldman sums in our DFT code (106 atoms): 1,631 s on 16 vCPUs (AMD EPYC)."]}